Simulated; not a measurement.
{"material": "amorphous Zr₀.₉Y₀.₁O₁.₉₅ on AlGaAs₂", "family": "amorphous insulators on silicon, germanium and other cubic channels", "design": {"channel": "AlGaAs2", "host": "Zr", "guest": "Y", "share": 0.1, "nitrogen": 0}, "what": "one periodic stack of amorphous Zr₀.₉Y₀.₁O₁.₉₅ and AlGaAs₂(001), with two interfaces", "formula": "Al24Ga24Y4Zr38As40O94", "method": "A stack is periodic, with two abrupt interfaces on AlGaAs₂(001), and has no native oxide, interlayer, hydrogen or fixed charge. Both of the channel's faces end in Al and Ga. The insulator has just enough extra anions to take the electrons of the faces' cut bonds. The channel is an unstrained, ordered cell of eight atoms, and not a random alloy. The insulator was melted and quenched between the faces by the learned potential PET-MAD, with every mass set to 25 u, under restraints that keep the channel whole, its back bonds free of anions, the anions apart and the film unpolarised. Then r²SCAN relaxed it for up to about eight steps at one k-point, with the channel's inner planes held, and lined up the two sides by the potentials at their atoms. The insulator's edges are medians over 6 cells of the glass alone, which PET-MAD quenched and r²SCAN relaxed. They are from PBE0 with 1/ε∞ of exact exchange, in one snapshot of PET-MAD's zero-point and 300 K vibrations. The channel's edges are HSE06's at r²SCAN's lattice, with the valence edge raised as spin–orbit coupling raises r²SCAN's. The code is our DFT code, but for the channel's lattice and spin–orbit shift and the glass's ε∞, which are VASP's.", "check_against_measurements": {"summary": "This method failed its check, against internal photoemission from one group on 12 channels and photoemission from seven groups on silicon. Between channels, a change in the insulator's conduction edge over the channel's valence edge was 0.68 eV off (root mean square), where 0.5 was allowed and predicting no change gives 0.70. A change of insulator was 0.69 eV off for electrons, against 0.64, and 0.87 for holes, against 0.92. Without silica, both were about twice as far off as predicting no change. Against internal photoemission, the conduction edges of insulators other than silica lay 0.5 eV too low on silicon, on average, and 0.5 eV too high on germanium. Barriers for holes were 0.7 eV too high on average, and Al₂O₃'s and HfO₂'s on silicon 0.9 to 2.3 eV too high. Nine of the alloy channels weren't compared, SiGe among them. The channel's gap, which the barrier for electrons subtracts, is unchecked, as are the density, the permittivity and the bonds.", "properties": {}}, "caveats": ["The potential feels no long-range field, and it sets where the ions near the interface end up, and so the interface's dipole. Melting eight pairs again in r²SCAN moved their mean barriers by up to 0.7 eV, and the standard errors leave that out.", "A stack has a gap if r²SCAN gives it over 0.3 eV at its one k-point. The others are averaged in, and the mean is unsound if they are the majority.", "By our own rule, a cell is partly crystallised if its cations' strongest Bragg peak is over half a perfect crystal's. Glassy ones have 0.15 to 0.4 of it, and some lie between.", "The hybrid's gaps of these glasses can miss those of real films by about 2 eV either way. Silica's is 9.9 eV against a measured 8.9 (Afanas'ev and Stesmans, 2000)."], "this_stack": {"electron_barrier_ev": 0.971, "hole_barrier_ev": 2.779, "r2scan_gap_at_one_k_point_ev": 2.043}, "mean_of_all_stacks": {"electron_barrier_ev": 0.796, "hole_barrier_ev": 2.954, "percent_with_a_gap": 100.0}, "partly_crystallised": false, "strongest_bragg_peak_of_the_cations": 0.24, "mean_atom_of_the_channel_faces": {"bonds_to_insulator_anions": 1.938, "bonds_to_insulator_cations": 0.0, "bonds_along_the_face": 0.0, "share_with_under_four_bonds": 0.125}, "largest_force_left_ev_angstrom": 0.016, "quench_ps": 13.8, "structure_from_learned_potential": {"lattice_angstrom": [[11.347, 0.0, 0.0], [0.0, 11.347, 0.0], [0.0, 0.0, 31.198]], "sites_fractional": [["Al", 0.0411, 0.0212, 0.4673], ["Ga", 0.2588, 0.2177, 0.4539], ["Al", 0.0538, 0.536, 0.4636], ["Ga", 0.2377, 0.7604, 0.4471], ["Al", 0.5334, 0.0196, 0.4504], ["Ga", 0.7275, 0.2289, 0.4394], ["Al", 0.5196, 0.5468, 0.4644], ["Ga", 0.7362, 0.7366, 0.4571], ["As", 0.1406, 0.3772, 0.4161], ["As", 0.3883, 0.1186, 0.4041], ["As", 0.1105, 0.8873, 0.4075], ["As", 0.384, 0.6366, 0.4106], ["As", 0.6193, 0.3938, 0.4121], ["As", 0.8964, 0.1259, 0.4133], ["As", 0.6342, 0.8727, 0.4083], ["As", 0.8876, 0.6236, 0.4157], ["Al", 0.0094, 0.2595, 0.3662], ["Ga", 0.2501, 0.9995, 0.3627], ["Al", 0.9953, 0.7492, 0.3646], ["Ga", 0.2574, 0.5015, 0.3663], ["Al", 0.5047, 0.2585, 0.3632], ["Ga", 0.76, 0.0025, 0.3649], ["Al", 0.5041, 0.7556, 0.363], ["Ga", 0.7589, 0.505, 0.3662], ["As", 0.1246, 0.125, 0.3183], ["As", 0.3754, 0.375, 0.3183], ["As", 0.1246, 0.625, 0.3183], ["As", 0.3754, 0.875, 0.3183], ["As", 0.6246, 0.125, 0.3183], ["As", 0.8754, 0.375, 0.3183], ["As", 0.6246, 0.625, 0.3183], ["As", 0.8754, 0.875, 0.3183], ["Al", 0.0, 0.0, 0.2728], ["Ga", 0.25, 0.25, 0.2728], ["Al", 0.0, 0.5, 0.2728], ["Ga", 0.25, 0.75, 0.2728], ["Al", 0.5, 0.0, 0.2728], ["Ga", 0.75, 0.25, 0.2728], ["Al", 0.5, 0.5, 0.2728], ["Ga", 0.75, 0.75, 0.2728], ["As", 0.1246, 0.375, 0.2273], ["As", 0.3754, 0.125, 0.2273], ["As", 0.1246, 0.875, 0.2273], ["As", 0.3754, 0.625, 0.2273], ["As", 0.6246, 0.375, 0.2273], ["As", 0.8754, 0.125, 0.2273], ["As", 0.6246, 0.875, 0.2273], ["As", 0.8754, 0.625, 0.2273], ["Al", 0.0, 0.25, 0.1819], ["Ga", 0.25, 0.0, 0.1819], ["Al", 0.0, 0.75, 0.1819], ["Ga", 0.25, 0.5, 0.1819], ["Al", 0.5, 0.25, 0.1819], ["Ga", 0.75, 0.0, 0.1819], ["Al", 0.5, 0.75, 0.1819], ["Ga", 0.75, 0.5, 0.1819], ["As", 0.1246, 0.125, 0.1364], ["As", 0.3754, 0.375, 0.1364], ["As", 0.1246, 0.625, 0.1364], ["As", 0.3754, 0.875, 0.1364], ["As", 0.6246, 0.125, 0.1364], ["As", 0.8754, 0.375, 0.1364], ["As", 0.6246, 0.625, 0.1364], ["As", 0.8754, 0.875, 0.1364], ["Al", 0.0008, 0.9995, 0.0893], ["Ga", 0.2548, 0.2462, 0.0899], ["Al", 0.9944, 0.5019, 0.0901], ["Ga", 0.2437, 0.7635, 0.0892], ["Al", 0.4909, 0.0046, 0.0894], ["Ga", 0.744, 0.2591, 0.0921], ["Al", 0.4983, 0.5017, 0.0914], ["Ga", 0.7549, 0.7495, 0.0892], ["As", 0.1263, 0.3731, 0.0473], ["As", 0.37, 0.1258, 0.037], ["As", 0.1087, 0.8678, 0.0416], ["As", 0.391, 0.6418, 0.0466], ["As", 0.614, 0.3747, 0.0442], ["As", 0.8747, 0.1438, 0.0486], ["As", 0.6215, 0.879, 0.0475], ["As", 0.8741, 0.6198, 0.0396], ["Al", 0.0121, 0.2478, 0.9984], ["Ga", 0.2072, 0.0167, 0.9974], ["Al", 0.0118, 0.6812, 0.9804], ["Ga", 0.2322, 0.5351, 0.0171], ["Al", 0.5185, 0.2373, 0.993], ["Ga", 0.7273, 0.0329, 0.0106], ["Al", 0.5309, 0.7432, 0.9958], ["Ga", 0.7138, 0.52, 0.9984], ["Zr", 0.184, 0.9293, 0.6229], ["Zr", 0.4012, 0.9403, 0.7251], ["Y", 0.9787, 0.9936, 0.9379], ["O", 0.153, 0.6745, 0.7592], ["Zr", 0.7637, 0.2203, 0.8276], ["O", 0.8441, 0.0748, 0.8834], ["O", 0.8882, 0.1005, 0.6142], ["O", 0.6661, 0.6297, 0.8075], ["O", 0.4325, 0.1019, 0.5725], ["O", 0.7804, 0.7789, 0.8909], ["O", 0.8721, 0.5614, 0.8607], ["O", 0.9145, 0.5715, 0.6252], ["O", 0.9007, 0.325, 0.5836], ["Zr", 0.9459, 0.7206, 0.8885], ["Zr", 0.715, 0.7048, 0.5547], ["Y", 0.3445, 0.2688, 0.8254], ["Zr", 0.5976, 0.3686, 0.7506], ["O", 0.6363, 0.125, 0.4696], ["O", 0.5519, 0.0326, 0.6996], ["O", 0.0766, 0.1366, 0.8778], ["Zr", 0.4893, 0.5781, 0.8292], ["O", 0.7985, 0.5613, 0.5484], ["Zr", 0.6314, 0.6896, 0.7463], ["O", 0.4831, 0.3266, 0.949], ["Zr", 0.891, 0.836, 0.7327], ["O", 0.822, 0.0022, 0.711], ["O", 0.8563, 0.2323, 0.6815], ["O", 0.3152, 0.104, 0.7294], ["Zr", 0.2057, 0.7283, 0.543], ["O", 0.7415, 0.0225, 0.5514], ["O", 0.6573, 0.6121, 0.6893], ["O", 0.7107, 0.8477, 0.7495], ["O", 0.002, 0.4627, 0.5069], ["O", 0.3799, 0.1828, 0.6501], ["Zr", 0.929, 0.9982, 0.8299], ["Zr", 0.7848, 0.2547, 0.623], ["Zr", 0.8382, 0.5553, 0.6845], ["O", 0.1501, 0.6499, 0.4823], ["O", 0.7756, 0.805, 0.5079], ["O", 0.0841, 0.6675, 0.8414], ["O", 0.6902, 0.2086, 0.7644], ["O", 0.9159, 0.7296, 0.682], ["Zr", 0.2029, 0.008, 0.876], ["O", 0.4537, 0.2833, 0.77], ["O", 0.5002, 0.8095, 0.9474], ["O", 0.2038, 0.9783, 0.9376], ["O", 0.6361, 0.6462, 0.974], ["O", 0.114, 0.5802, 0.5823], ["Zr", 0.5052, 0.0526, 0.6342], ["O", 0.2007, 0.07, 0.5748], ["O", 0.4592, 0.4066, 0.8533], ["O", 0.1086, 0.9929, 0.8104], ["O", 0.9917, 0.423, 0.79], ["Zr", 0.1594, 0.5254, 0.8004], ["Zr", 0.9468, 0.4821, 0.5655], ["O", 0.3585, 0.0862, 0.8574], ["O", 0.0783, 0.8236, 0.5691], ["O", 0.8298, 0.6455, 0.7496], ["O", 0.1448, 0.0945, 0.653], ["O", 0.9567, 0.5891, 0.9361], ["O", 0.4337, 0.4693, 0.4996], ["O", 0.0766, 0.1161, 0.9833], ["O", 0.8417, 0.7905, 0.5901], ["O", 0.5039, 0.7564, 0.8499], ["Zr", 0.5623, 0.5061, 0.6424], ["O", 0.0358, 0.9499, 0.7218], ["O", 0.637, 0.1554, 0.6138], ["O", 0.7266, 0.4359, 0.9418], ["O", 0.3107, 0.8678, 0.5767], ["O", 0.1796, 0.2073, 0.795], ["Zr", 0.0043, 0.7279, 0.6231], ["Zr", 0.2415, 0.2128, 0.6151], ["O", 0.6965, 0.3911, 0.8157], ["O", 0.1782, 0.086, 0.4781], ["O", 0.6211, 0.1307, 0.9743], ["Zr", 0.6865, 0.0651, 0.9145], ["O", 0.983, 0.4566, 0.6976], ["O", 0.2801, 0.8648, 0.8462], ["O", 0.153, 0.6295, 0.9837], ["O", 0.9616, 0.3289, 0.9556], ["O", 0.575, 0.5687, 0.8906], ["O", 0.8899, 0.3213, 0.8641], ["Zr", 0.0534, 0.273, 0.8369], ["O", 0.3571, 0.9159, 0.66], ["O", 0.2561, 0.8934, 0.7574], ["O", 0.723, 0.426, 0.6424], ["O", 0.4698, 0.7666, 0.7322], ["O", 0.0521, 0.1884, 0.7203], ["O", 0.3246, 0.6099, 0.8108], ["O", 0.9308, 0.1738, 0.8011], ["Zr", 0.676, 0.0303, 0.7488], ["O", 0.5826, 0.9534, 0.8848], ["O", 0.7552, 0.0319, 0.8095], ["Zr", 0.8149, 0.5271, 0.8015], ["Zr", 0.1559, 0.0655, 0.7523], ["O", 0.5764, 0.6579, 0.6016], ["Zr", 0.9404, 0.3262, 0.7316], ["O", 0.5114, 0.5374, 0.7626], ["Zr", 0.8945, 0.958, 0.569], ["O", 0.2298, 0.3693, 0.6541], ["Zr", 0.9648, 0.0734, 0.6738], ["O", 0.9828, 0.8034, 0.9481], ["Y", 0.3384, 0.2969, 0.7102], ["Zr", 0.6109, 0.7419, 0.905], ["O", 0.5088, 0.9752, 0.7822], ["Zr", 0.8859, 0.4363, 0.9154], ["O", 0.4808, 0.9895, 0.502], ["Zr", 0.2731, 0.4993, 0.6104], ["O", 0.257, 0.3512, 0.5714], ["O", 0.1862, 0.3923, 0.8458], ["O", 0.5431, 0.8952, 0.6081], ["O", 0.2676, 0.8492, 0.4972], ["O", 0.6215, 0.643, 0.4862], ["Zr", 0.5766, 0.3884, 0.9027], ["O", 0.7917, 0.9852, 0.9586], ["O", 0.3887, 0.6025, 0.6584], ["O", 0.2527, 0.4489, 0.7512], ["O", 0.0007, 0.9213, 0.6334], ["O", 0.6504, 0.2249, 0.8818], ["O", 0.0206, 0.8965, 0.8752], ["Zr", 0.1415, 0.8046, 0.8038], ["Y", 0.3327, 0.6216, 0.731], ["Zr", 0.4298, 0.3415, 0.5397], ["O", 0.9736, 0.9919, 0.5147], ["O", 0.9476, 0.8394, 0.7954], ["O", 0.7783, 0.4253, 0.7377], ["Zr", 0.5967, 0.1051, 0.5385], ["O", 0.5928, 0.2792, 0.5381], ["O", 0.5142, 0.3855, 0.6936], ["O", 0.3496, 0.21, 0.5041], ["O", 0.1732, 0.7576, 0.6437], ["Zr", 0.3102, 0.0209, 0.5258], ["Zr", 0.4261, 0.7643, 0.6156], ["O", 0.3389, 0.6448, 0.5741], ["O", 0.4494, 0.4317, 0.5999], ["Zr", 0.4533, 0.9278, 0.84]]}, "structure_after_r2scan": {"lattice_angstrom": [[11.347, 0.0, 0.0], [0.0, 11.347, 0.0], [0.0, 0.0, 31.198]], "sites_fractional": [["Al", 0.0332, 0.013, 0.4645], ["Ga", 0.2522, 0.2085, 0.4556], ["Al", 0.0408, 0.5245, 0.4631], ["Ga", 0.2283, 0.7482, 0.4472], ["Al", 0.523, 0.0169, 0.4472], ["Ga", 0.722, 0.2254, 0.4405], ["Al", 0.5176, 0.5417, 0.4645], ["Ga", 0.7344, 0.7371, 0.4603], ["As", 0.1377, 0.3711, 0.4168], ["As", 0.38, 0.1192, 0.403], ["As", 0.109, 0.8802, 0.4065], ["As", 0.3811, 0.6333, 0.4114], ["As", 0.6176, 0.3909, 0.4123], ["As", 0.891, 0.1243, 0.4133], ["As", 0.6337, 0.8693, 0.4092], ["As", 0.8817, 0.6224, 0.4164], ["Al", 0.0065, 0.257, 0.3661], ["Ga", 0.2463, 0.9955, 0.3621], ["Al", 0.9916, 0.7453, 0.3643], ["Ga", 0.2552, 0.4982, 0.3667], ["Al", 0.5019, 0.2566, 0.3632], ["Ga", 0.7575, 0.0003, 0.365], ["Al", 0.5019, 0.7529, 0.3635], ["Ga", 0.756, 0.5032, 0.3661], ["As", 0.1246, 0.125, 0.3183], ["As", 0.3754, 0.375, 0.3183], ["As", 0.1246, 0.625, 0.3183], ["As", 0.3754, 0.875, 0.3183], ["As", 0.6246, 0.125, 0.3183], ["As", 0.8754, 0.375, 0.3183], ["As", 0.6246, 0.625, 0.3183], ["As", 0.8754, 0.875, 0.3183], ["Al", 0.0, 0.0, 0.2728], ["Ga", 0.25, 0.25, 0.2728], ["Al", 0.0, 0.5, 0.2728], ["Ga", 0.25, 0.75, 0.2728], ["Al", 0.5, 0.0, 0.2728], ["Ga", 0.75, 0.25, 0.2728], ["Al", 0.5, 0.5, 0.2728], ["Ga", 0.75, 0.75, 0.2728], ["As", 0.1246, 0.375, 0.2273], ["As", 0.3754, 0.125, 0.2273], ["As", 0.1246, 0.875, 0.2273], ["As", 0.3754, 0.625, 0.2273], ["As", 0.6246, 0.375, 0.2273], ["As", 0.8754, 0.125, 0.2273], ["As", 0.6246, 0.875, 0.2273], ["As", 0.8754, 0.625, 0.2273], ["Al", 0.0, 0.25, 0.1819], ["Ga", 0.25, 0.0, 0.1819], ["Al", 0.0, 0.75, 0.1819], ["Ga", 0.25, 0.5, 0.1819], ["Al", 0.5, 0.25, 0.1819], ["Ga", 0.75, 0.0, 0.1819], ["Al", 0.5, 0.75, 0.1819], ["Ga", 0.75, 0.5, 0.1819], ["As", 0.1246, 0.125, 0.1364], ["As", 0.3754, 0.375, 0.1364], ["As", 0.1246, 0.625, 0.1364], ["As", 0.3754, 0.875, 0.1364], ["As", 0.6246, 0.125, 0.1364], ["As", 0.8754, 0.375, 0.1364], ["As", 0.6246, 0.625, 0.1364], ["As", 0.8754, 0.875, 0.1364], ["Al", 0.001, 0.9978, 0.0891], ["Ga", 0.255, 0.2442, 0.09], ["Al", 0.995, 0.4995, 0.0893], ["Ga", 0.2435, 0.761, 0.0892], ["Al", 0.4911, 0.0022, 0.0893], ["Ga", 0.7442, 0.2577, 0.0922], ["Al", 0.4983, 0.5001, 0.0909], ["Ga", 0.7556, 0.7467, 0.0895], ["As", 0.1242, 0.3664, 0.0464], ["As", 0.3634, 0.1168, 0.0372], ["As", 0.103, 0.8592, 0.0414], ["As", 0.3879, 0.6381, 0.0457], ["As", 0.6099, 0.3665, 0.044], ["As", 0.8719, 0.1391, 0.0482], ["As", 0.6204, 0.8724, 0.0478], ["As", 0.8689, 0.6132, 0.039], ["Al", 0.0089, 0.2386, 0.9976], ["Ga", 0.199, 0.0061, 0.996], ["Al", 0.0044, 0.6686, 0.9791], ["Ga", 0.2294, 0.529, 0.016], ["Al", 0.5117, 0.2259, 0.9944], ["Ga", 0.7246, 0.0258, 0.0108], ["Al", 0.5306, 0.7366, 0.996], ["Ga", 0.7086, 0.509, 0.9975], ["Zr", 0.1666, 0.9118, 0.6219], ["Zr", 0.3852, 0.9184, 0.7243], ["Y", 0.969, 0.981, 0.9369], ["O", 0.1414, 0.6532, 0.7585], ["Zr", 0.7465, 0.1967, 0.8278], ["O", 0.8243, 0.0573, 0.881], ["O", 0.8682, 0.0675, 0.6122], ["O", 0.6508, 0.6063, 0.8073], ["O", 0.424, 0.0633, 0.5707], ["O", 0.7678, 0.7616, 0.8904], ["O", 0.8604, 0.5444, 0.8598], ["O", 0.8972, 0.5492, 0.6248], ["O", 0.8911, 0.301, 0.5832], ["Zr", 0.9338, 0.7045, 0.8878], ["Zr", 0.6954, 0.678, 0.5567], ["Y", 0.3275, 0.2506, 0.8252], ["Zr", 0.5807, 0.3452, 0.7507], ["O", 0.6225, 0.1235, 0.468], ["O", 0.5346, 0.01, 0.6983], ["O", 0.0582, 0.1151, 0.8764], ["Zr", 0.4748, 0.5563, 0.83], ["O", 0.7747, 0.5333, 0.5501], ["Zr", 0.6153, 0.666, 0.7458], ["O", 0.4724, 0.3125, 0.9501], ["Zr", 0.8757, 0.8111, 0.7329], ["O", 0.8048, 0.9754, 0.7096], ["O", 0.8376, 0.2055, 0.6798], ["O", 0.2984, 0.0822, 0.7275], ["Zr", 0.1858, 0.7107, 0.5436], ["O", 0.7223, 0.0112, 0.5455], ["O", 0.6428, 0.5881, 0.6887], ["O", 0.6949, 0.823, 0.7489], ["O", 0.9816, 0.4522, 0.5056], ["O", 0.3595, 0.162, 0.6461], ["Zr", 0.9129, 0.9784, 0.8286], ["Zr", 0.7718, 0.2247, 0.6205], ["Zr", 0.8241, 0.5305, 0.6843], ["O", 0.1392, 0.6368, 0.4817], ["O", 0.7765, 0.7935, 0.5136], ["O", 0.0718, 0.6483, 0.8406], ["O", 0.6702, 0.1847, 0.7641], ["O", 0.9056, 0.7021, 0.683], ["Zr", 0.1887, 0.9888, 0.8743], ["O", 0.4354, 0.2616, 0.7696], ["O", 0.5007, 0.8039, 0.9476], ["O", 0.1936, 0.9649, 0.9361], ["O", 0.6302, 0.6352, 0.9731], ["O", 0.0933, 0.5613, 0.5811], ["Zr", 0.4884, 0.0278, 0.6325], ["O", 0.1896, 0.0523, 0.5747], ["O", 0.4462, 0.385, 0.8539], ["O", 0.0926, 0.9727, 0.8092], ["O", 0.9757, 0.4016, 0.789], ["Zr", 0.1428, 0.5047, 0.8], ["Zr", 0.9295, 0.4605, 0.5651], ["O", 0.3428, 0.0663, 0.8552], ["O", 0.0539, 0.8063, 0.5672], ["O", 0.8142, 0.6203, 0.7496], ["O", 0.1236, 0.0753, 0.6522], ["O", 0.9462, 0.5751, 0.9357], ["O", 0.4283, 0.4642, 0.4986], ["O", 0.0699, 0.1055, 0.9818], ["O", 0.8225, 0.765, 0.5918], ["O", 0.4882, 0.7355, 0.85], ["Zr", 0.5492, 0.4814, 0.6424], ["O", 0.0184, 0.9262, 0.7234], ["O", 0.62, 0.1301, 0.6117], ["O", 0.7176, 0.4194, 0.9412], ["O", 0.2927, 0.8463, 0.5758], ["O", 0.1632, 0.1872, 0.7941], ["Zr", 0.9874, 0.7076, 0.6229], ["Zr", 0.2164, 0.1973, 0.6149], ["O", 0.6807, 0.3682, 0.8152], ["O", 0.1702, 0.0756, 0.478], ["O", 0.6136, 0.1189, 0.975], ["Zr", 0.6708, 0.0461, 0.9152], ["O", 0.9648, 0.4273, 0.6968], ["O", 0.2638, 0.844, 0.8455], ["O", 0.1464, 0.6195, 0.9823], ["O", 0.9577, 0.3171, 0.9542], ["O", 0.5604, 0.5497, 0.8912], ["O", 0.8731, 0.3029, 0.8635], ["Zr", 0.0359, 0.2536, 0.8361], ["O", 0.3359, 0.8953, 0.6595], ["O", 0.2413, 0.8738, 0.7571], ["O", 0.7055, 0.399, 0.641], ["O", 0.4539, 0.7438, 0.7315], ["O", 0.0311, 0.1628, 0.7199], ["O", 0.3096, 0.583, 0.8112], ["O", 0.9127, 0.156, 0.7999], ["Zr", 0.6594, 0.0061, 0.7473], ["O", 0.5695, 0.9376, 0.8821], ["O", 0.7422, 0.009, 0.8073], ["Zr", 0.8001, 0.5035, 0.8015], ["Zr", 0.139, 0.0447, 0.7512], ["O", 0.559, 0.6324, 0.6012], ["Zr", 0.9189, 0.2981, 0.731], ["O", 0.4957, 0.5153, 0.7627], ["Zr", 0.8666, 0.9252, 0.5591], ["O", 0.211, 0.3513, 0.6544], ["Zr", 0.9451, 0.0456, 0.6722], ["O", 0.974, 0.7898, 0.9467], ["Y", 0.3215, 0.2748, 0.7094], ["Zr", 0.5998, 0.7235, 0.9047], ["O", 0.4943, 0.9517, 0.781], ["Zr", 0.8766, 0.4209, 0.9146], ["O", 0.4646, 0.98, 0.497], ["Zr", 0.2528, 0.4828, 0.6111], ["O", 0.2377, 0.3377, 0.5712], ["O", 0.1679, 0.3716, 0.8455], ["O", 0.525, 0.8653, 0.611], ["O", 0.2524, 0.8337, 0.4979], ["O", 0.6174, 0.6404, 0.488], ["Zr", 0.5649, 0.3695, 0.9033], ["O", 0.7846, 0.9744, 0.9583], ["O", 0.3698, 0.5829, 0.6585], ["O", 0.2365, 0.4253, 0.7512], ["O", 0.991, 0.892, 0.6374], ["O", 0.6344, 0.204, 0.8821], ["O", 0.0058, 0.8796, 0.8743], ["Zr", 0.127, 0.7851, 0.8027], ["Y", 0.32, 0.5959, 0.7312], ["Zr", 0.4139, 0.3385, 0.5394], ["O", 0.9596, 0.9747, 0.5098], ["O", 0.932, 0.8163, 0.7956], ["O", 0.7606, 0.4008, 0.7371], ["Zr", 0.5769, 0.0964, 0.5363], ["O", 0.5739, 0.2703, 0.5407], ["O", 0.4962, 0.3642, 0.6938], ["O", 0.342, 0.1996, 0.5061], ["O", 0.1653, 0.7318, 0.6377], ["Zr", 0.2982, 0.9994, 0.5251], ["Zr", 0.4022, 0.7405, 0.6166], ["O", 0.3201, 0.6226, 0.5732], ["O", 0.4293, 0.4145, 0.6009], ["Zr", 0.4394, 0.9069, 0.8391]]}, "definitions": "The barrier for holes is the channel's valence edge less the insulator's, and that for electrons is the insulator's conduction edge less the channel's. By our own rule, the glass's valence edge passes over one filled level for every 20 anions, which in oxides usually puts it 0.2 to 0.7 eV under the highest, and with nitrogen can put it further. Its conduction edge passes over up to as many empty levels that are spread over fewer than ten atoms.", "run_times": ["r²SCAN and HSE06 on the channel's crystal in our DFT code (8 atoms): 41 s on 16 vCPUs (AMD EPYC).", "melt, quench and vibrations of the glass with PET-MAD, 6 runs (103 atoms): 875 to 2,463 s each on 4 vCPUs (AMD EPYC, Intel Xeon).", "r²SCAN relaxation of the glass in our DFT code, 6 runs (103 atoms): 186 to 377 s each on 16 vCPUs (AMD EPYC).", "levels of the glass in our DFT code, once with HSE06 and twice with dielectric-dependent PBE0, 6 runs (103 atoms): 260 to 349 s each on 16 vCPUs (AMD EPYC, Intel Xeon).", "melt and quench of the insulator on the channel with PET-MAD, 10 runs (224 atoms): 934 to 1,354 s each on 16 vCPUs (AMD EPYC, Intel Xeon).", "r²SCAN relaxation of the stack in our DFT code, 10 runs (224 atoms): 198 to 638 s each on 16 vCPUs (AMD EPYC, Intel Xeon)."]}